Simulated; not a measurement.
{"series": "Guests making the same hops into vacancies of amorphous Ti₃₅Al₁₅N₅₀, in which only the guest changes", "guest": "In", "host": "amorphous Ti₃₅Al₁₅N₅₀", "what": "One In atom on a site of Ti, hopping into a vacancy of that site's element beside it. A real glass needn't diffuse by vacancies, which can close up, above all when it's warm.", "method": "Plane-wave PAW DFT in our DFT code, in neutral cells at the host's own lattice, with a Gaussian smearing of 0.1 eV and no vibrational terms. r²SCAN relaxed the atoms to about 0.025 eV/Å, and ran climbing-image elastic bands to 0.06, at the one k-point (¼, ¼, ¼) and without the program's default test that a top has only one unstable direction. Its energies are single points with a search for lower electronic states, on a shifted 2×2×2 mesh, with a smooth cutoff centred on 510 eV, and are extrapolated to no smearing. PBEsol and RPBE have the same structures, scaled to the host's volume in that functional, with no relaxation or search of their own, so a very low barrier can come out negative. They start from r²SCAN's state, or for a foreign guest from V to Ni afresh, with a moment on it.", "search": "The learned potential PET-MAD-S 1.6 tried 24 random vacancies, each with up to three of its nearest like atoms. 23 stayed open at both ends of a hop with a barrier, and each took its easiest such hop. r²SCAN ran 12 of them for the host's own atom, and these are among those that it confirmed. So they aren't a fair sample of all its sites, and probably favour that atom over a guest. A guest starts from that atom's band. The potential also relaxed three bowed paths for it, and r²SCAN ran the lowest that went another way, if that was about as low. Other neighbours' hops, and the vacancy's way back round the guest, weren't tried.", "definitions": "The substitution energy is that of exchanging a host atom for the guest, with both elements as reservoirs. It and the binding count from any lower state to which the host relaxed once its atom was put back (host_settled_by_eV). A vacancy's formation energy is against its own element too. The binding is positive where the guest makes the vacancy cheaper to form. The barrier is the path's top over its start. The activation over the host's own atom is the guest's barrier, less that atom's on the same hop and less the binding. An element's reference is its crystal, relaxed in each functional: body-centred tetragonal In; hexagonal close-packed Ti. A rate is (kT/h) exp(−barrier/kT), with that prefactor assumed, for a guest that is already at the start. It ignores the hop back, and so is no rate of diffusion. Neighbours lie within 0.45 Å of the sum of the two covalent radii. Charges and volumes are Bader's, and are null where the program warned of unstable basins at or beside the guest, and for Be, whose charges proved erratic. Moments are Hirshfeld's, and in a host that is otherwise no magnet a small one on the cell alone may be an artefact. atoms_near lists those within 3.6 Å of the guest, by their x, y and z from it in Å. band is at the one k-point, and gives each image's distance of the guest from its start in Å, and its energy in eV. Of the other bands, an unfinished one was usually stopped as too high, so its top is no saddle, and one to no well ends under 0.05 eV below its top. band's_warnings are the program's own codes. estimated_change_at_a_relaxed_volume_eV comes from the pressures and the bulk modulus, and isn't included in any value.", "lab_check": "This sort of host hasn't been checked. In metallic glasses, changes between guests in the main method's mean activation over the host's own atom missed those in measured activation energies of diffusion by 105% of their size.", "known_errors": "Sites differ, and one guest's barriers in one host scatter by a median 60% of their mean. A missed path leaves a barrier too high. Twice as many bowed paths from another seed moved 48 barriers by a mean of 0.000 eV (0.0% of their mean size). Going from the one k-point to the mesh moved 1309 barriers of voids and vacancies by a mean of 0.05 eV (5% of their mean size), and a 3×3×3 mesh then moved 16 voids' barriers by a mean of 0.02 eV (1% of their mean size). VASP's r²SCAN, on the same structures, differed from 23 barriers by a mean of 0.005 eV (0.5% of their mean size). The test of a top's order left 13 voids' barriers unchanged, 12 of them in metallic glasses. Three more, in trial cells of nitrides, gave no comparison, as the repeat found a lower start. No larger cell was tried.", "the_host": {"cells": "3 periodic cells with no surface, chosen from four or five for a low energy and no strong Bragg peak, though so small a cell can be partly ordered or demixed. Learned potentials quenched them from the melt (NEP89, under 1 GPa, at about 400 K/ps; PET-MAD-S 1.6 at about 200 K/ps), with springs to keep hot anions from pairing. The learned PET-MAD-S 1.6 annealed each briefly and kept whichever of 430 or more local disturbances, swaps of unlike atoms among them, lowered it, and r²SCAN relaxed it to about zero stress. Such a glass can still settle further, and a deposited film can be more porous, less pure or crystalline.", "atoms_in_a_cell": {"Al": 18, "N": 60, "Ti": 42}, "in_r²SCAN_without_spin": {"density_g_cm3": 4.16, "one_cell's_rough_bulk_modulus_GPa": 170, "states_at_the_Fermi_level_per_eV_and_atom": 0.29, "mean_Bader_charges_e": {"Al": 2.34, "N": -1.94, "Ti": 1.77}}}, "over_the_hops": {"on_Ti_sites": {"substitution_energy_eV": {"count": 4, "mean": {"r²SCAN": 3.63, "PBEsol": 3.74, "RPBE": 3.59}, "r²SCAN's_range": [3.14, 4.16], "r²SCAN's_standard_error": 0.28, "methods'_agreement_beyond_0.05_eV": {"on_each_member's_sign": {"agree": 4, "disagree": 0}, "on_each_pair's_order": {"agree": 4, "disagree": 0, "too_close_to_tell": 2}}}, "binding_to_the_vacancy_eV": null, "barrier_eV": null, "activation_over_the_host's_own_atom_eV": null}}, "hops": [{"hop": 1, "cell": 1, "between_sites_of": "Ti", "no_barrier": "From both sites the guest relaxed to within 1 Å of one place, so it makes no hop between them.", "no_binding": "The guest's places with and without the vacancy are 1.2 Å apart, so the difference between two sites might count as binding.", "doubts": ["At the start, the guest lies over 1 Å from its place in the hop of the host's own atom."], "substitution_energy_eV": {"r²SCAN": 3.14, "PBEsol": 3.23, "RPBE": 3.2}, "barrier_of_the_host's_own_atom_eV": {"r²SCAN": 0.31, "PBEsol": 0.4, "RPBE": 0.37}, "vacancy's_formation_energy_with_no_guest_eV": {"r²SCAN": 3.22, "RPBE": 2.9}, "in_r²SCAN": {"with_no_vacancy": {"distance_from_the_site_Å": 0.8, "neighbours": {"Al": {"count": 1, "shortest_Å": 2.84, "mean_Å": 2.84}, "N": {"count": 3, "shortest_Å": 2.15, "mean_Å": 2.29}, "Ti": {"count": 6, "shortest_Å": 2.78, "mean_Å": 3.04}}, "charge_e": 0.78, "volume_Å³": 17.9, "moment_μB": 0.0, "cell's_moment_μB": 0.6}, "at_the_start": {"neighbours": {"Al": {"count": 2, "shortest_Å": 2.98, "mean_Å": 3.02}, "N": {"count": 3, "shortest_Å": 2.17, "mean_Å": 2.3}, "Ti": {"count": 5, "shortest_Å": 2.91, "mean_Å": 3.29}}, "charge_e": 0.97, "volume_Å³": 19.3, "moment_μB": 0.0, "atoms_near": "N 0.71 1.00 1.79; N -2.30 0.01 -0.23; N -0.15 -2.28 -0.81; N -0.54 2.06 -1.72; Ti 1.42 1.70 -1.89; Al -1.77 0.60 -2.33; N 0.18 -1.90 2.33; Al 0.36 -1.63 -2.57; N 1.38 -0.12 -2.82; Ti 0.23 -0.16 3.32; Ti 2.61 0.80 1.96; Ti -0.51 -3.19 0.97; Al -1.92 -2.35 -1.61; N 3.09 -1.00 1.19; Ti -0.44 2.42 2.44"}}}, {"hop": 2, "cell": 1, "between_sites_of": "Ti", "no_barrier": "From both sites the guest relaxed to within 1 Å of one place, so it makes no hop between them.", "no_binding": "Beside the vacancy the guest led to an arrangement that is lower for the host's own atom too, and that gain would count as binding.", "doubts": ["Some of these results are doubtful; see the notes after them."], "substitution_energy_eV": {"r²SCAN": 3.16, "PBEsol": 3.33, "RPBE": 3.17}, "barrier_of_the_host's_own_atom_eV": {"r²SCAN": 0.92, "PBEsol": 0.98, "RPBE": 0.81}, "host_settled_by_eV": {"r²SCAN": 0.12}, "in_r²SCAN": {"with_no_vacancy": {"distance_from_the_site_Å": 0.2, "neighbours": {"Al": {"count": 1, "shortest_Å": 2.59, "mean_Å": 2.59}, "N": {"count": 3, "shortest_Å": 2.18, "mean_Å": 2.27}, "Ti": {"count": 4, "shortest_Å": 3.1, "mean_Å": 3.24}}, "charge_e": 0.72, "volume_Å³": 19.7, "moment_μB": 0.0, "cell's_moment_μB": 0.5}, "at_the_start": {"neighbours": {"Al": {"count": 1, "shortest_Å": 2.59, "mean_Å": 2.59}, "N": {"count": 3, "shortest_Å": 2.17, "mean_Å": 2.26}, "Ti": {"count": 4, "shortest_Å": 3.06, "mean_Å": 3.19}}, "charge_e": 0.54, "volume_Å³": 21.9, "moment_μB": 0.0, "cell's_moment_μB": 0.7, "atoms_near": "N 1.54 0.31 1.50; N -1.12 1.81 0.72; N -0.08 1.08 -2.08; Al -1.07 -2.28 -0.59; Ti -0.52 2.79 -1.15; Ti -1.04 1.02 2.70; Al 3.06 -0.54 0.76; Ti -0.33 -0.55 -3.15; Ti 1.53 -2.65 -1.54; Al -2.91 1.81 0.13; N -0.51 -0.71 3.31; N 2.82 -2.08 -0.22; N 0.72 -2.86 2.03; Ti -1.14 -2.40 2.43"}}, "notes_on_the_results": {"doubts": ["At the start, a host atom lies over 1 Å from its place in the hop of the host's own atom."]}}, {"hop": 3, "cell": 2, "between_sites_of": "Ti", "no_barrier": "The guest hardly rests at its start, as its path rises by under 0.05 eV, on the band or in the single points.", "left_the_site": "With no vacancy beside it, the guest slid 1.0 Å off the site.", "no_binding": "The pair falls from its start with hardly any barrier, so that is no resting place.", "doubts": ["At the start, the guest lies over 1 Å from its place in the hop of the host's own atom."], "substitution_energy_eV": {"r²SCAN": 4.16, "PBEsol": 4.31, "RPBE": 3.98}, "barrier_of_the_host's_own_atom_eV": {"r²SCAN": 0.62, "PBEsol": 0.72, "RPBE": 0.52}, "vacancy's_formation_energy_with_no_guest_eV": {"r²SCAN": 2.84, "PBEsol": 3.07, "RPBE": 2.36}, "in_r²SCAN": {"with_no_vacancy": {"distance_from_the_site_Å": 1.0, "neighbours": {"Al": {"count": 1, "shortest_Å": 2.79, "mean_Å": 2.79}, "N": {"count": 3, "shortest_Å": 2.1, "mean_Å": 2.2}, "Ti": {"count": 6, "shortest_Å": 2.58, "mean_Å": 2.96}}, "charge_e": 1.09, "volume_Å³": 14.7, "moment_μB": 0.0, "cell's_moment_μB": 0.9}, "at_the_start": {"neighbours": {"Al": {"count": 1, "shortest_Å": 2.74, "mean_Å": 2.74}, "N": {"count": 3, "shortest_Å": 2.08, "mean_Å": 2.1}, "Ti": {"count": 5, "shortest_Å": 2.79, "mean_Å": 3.05}}, "charge_e": 1.23, "volume_Å³": 15.6, "moment_μB": 0.0, "atoms_near": "N -0.31 1.75 -1.08; N -0.69 -1.94 -0.36; N 2.12 0.00 -0.21; Al 2.16 0.89 1.43; N 0.56 1.44 2.26; Ti -1.48 0.61 2.29; N -2.17 1.81 0.88; N -2.75 -0.22 -1.16; Ti -1.68 1.13 -2.31; Ti -1.40 -1.83 -2.11; Ti -2.54 -1.79 0.38; Ti -0.66 3.04 0.45; N -0.61 -0.34 -3.22; N -2.92 -0.49 1.68; Ti 0.64 -3.37 -0.67; N -0.72 -1.24 3.21"}}}, {"hop": 4, "cell": 3, "between_sites_of": "Ti", "no_barrier": "From both sites the guest relaxed to within 1 Å of one place, so it makes no hop between them.", "no_binding": "The guest's places with and without the vacancy are 1.2 Å apart, so the difference between two sites might count as binding.", "substitution_energy_eV": {"r²SCAN": 4.05, "PBEsol": 4.08, "RPBE": 4.03}, "barrier_of_the_host's_own_atom_eV": {"r²SCAN": 0.59, "PBEsol": 0.45, "RPBE": 0.56}, "vacancy's_formation_energy_with_no_guest_eV": {"r²SCAN": 2.75, "PBEsol": 3.31, "RPBE": 2.3}, "in_r²SCAN": {"with_no_vacancy": {"distance_from_the_site_Å": 0.1, "neighbours": {"Al": {"count": 3, "shortest_Å": 2.8, "mean_Å": 2.87}, "N": {"count": 5, "shortest_Å": 2.12, "mean_Å": 2.2}, "Ti": {"count": 4, "shortest_Å": 2.91, "mean_Å": 3.16}}, "charge_e": 1.65, "volume_Å³": 12.1, "moment_μB": 0.0, "cell's_moment_μB": 0.1}, "at_the_start": {"neighbours": {"Al": {"count": 1, "shortest_Å": 2.89, "mean_Å": 2.89}, "N": {"count": 4, "shortest_Å": 2.08, "mean_Å": 2.15}, "Ti": {"count": 4, "shortest_Å": 3.11, "mean_Å": 3.29}}, "charge_e": 1.62, "volume_Å³": 14.7, "moment_μB": 0.0, "cell's_moment_μB": 0.2, "atoms_near": "N -1.04 -1.56 -0.90; N 0.61 0.10 2.06; N -0.61 1.91 -0.85; N 1.96 0.94 -0.12; Al 1.76 1.56 1.68; Ti 1.39 2.66 -0.81; N 1.51 -1.94 -2.01; Al -2.75 -1.02 -1.27; Ti -0.22 -1.03 -3.02; N -1.72 1.93 1.97; Al -0.85 -0.53 3.10; N -3.27 0.15 0.14; Al -1.70 2.86 0.32; N 0.19 -3.37 0.46; Ti -1.65 -2.85 0.87; Ti 0.18 -3.09 -1.46; Ti 1.75 -1.37 2.69"}}}], "run_times": ["r²SCAN relaxations and elastic bands in our DFT code, for a hop into a vacancy, 4 runs (119 atoms): 36 to 44 s each on one H200.", "searches for lower electronic states, and single points in r²SCAN, PBEsol and RPBE, in our DFT code, 6 runs (119 to 120 atoms): 34 to 154 s each on one H200.", "a search for paths on the learned potential PET-MAD-S 1.6, 4 runs (119 atoms): 49 to 446 s each on 4 vCPUs (Intel Xeon).", "r²SCAN relaxations and elastic bands in our DFT code, for a hop into a vacancy, 4 runs (119 atoms): 15 to 33 s each on one H100.", "searches for lower electronic states, and single points in r²SCAN, PBEsol and RPBE, in our DFT code, 10 runs (119 to 120 atoms): 40 to 108 s each on one H100.", "r²SCAN relaxations in our DFT code, of a guest on the host's site, 4 runs (120 atoms): 431 to 782 s each on 8 vCPUs (Intel Xeon).", "r²SCAN relaxation of an element's crystal in our DFT code, 2 runs (1 to 2 atoms): 12 to 19 s each on 8 vCPUs (AMD EPYC).", "PBEsol relaxation of an element's crystal in our DFT code, 2 runs (1 to 2 atoms): 8 to 16 s each on 8 vCPUs (AMD EPYC).", "RPBE relaxation of an element's crystal in our DFT code, 2 runs (1 to 2 atoms): 8 to 20 s each on 8 vCPUs (AMD EPYC)."]}